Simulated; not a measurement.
{"formula": "C16H12K2O6", "space_group": "P2_1/c", "property": "doping limits", "method": {"name": "r²SCAN+rVV10 supercells of the charged native defects, at one k-point, corrected for their size, and set against HSE06's band edges", "program": "VASP 6.6.1, with our DFT code for the band edges and the permittivity, and pydefect 0.10.1 for the correction", "known_error": "Where two crystals' limits differed by 0.75 eV or more, the one with the lower value had reached the higher measured carrier density in 26 of 26 p-type pairs, mostly against three oxides, and 36 of 47 n-type ones, and in wide gaps the limits can be too hopeful by 0.7 eV or more."}, "notes": ["A limit is the Fermi level at which the first of these native defects costs nothing, and says nothing of whether a dopant dissolves or is shallow.", "The remaining notes are on the crystal's structure and ground state.", "The gap in r²SCAN+rVV10 is typically 20 to 30% too narrow, by our tests."], "values": {"host_band_gap_eV": 4.7, "p_type_limit_above_valence_band_eV": null, "n_type_limit_below_conduction_band_eV": null, "growth_for_these_limits": "the only one that competing phases leave"}, "structure": {"cell": {"a": 18.119, "b": 3.916, "c": 11.206, "beta": 108.36}, "sites": [["K", "4e", 0.0613, 0.1816, 0.1496], ["H", "4e", 0.1917, 0.7118, 0.2439], ["H", "4e", 0.2321, 0.1177, 0.6132], ["H", "4e", 0.3221, 0.5962, 0.7471], ["H", "4e", 0.362, 0.1891, 0.1178], ["H", "4e", 0.4356, 0.6427, 0.5472], ["H", "4e", 0.492, 0.2308, 0.1055], ["C", "4e", 0.1225, 0.7137, 0.9236], ["C", "4e", 0.2022, 0.5956, 0.9281], ["C", "4e", 0.2288, 0.6548, 0.8255], ["C", "4e", 0.2515, 0.0712, 0.5326], ["C", "4e", 0.3015, 0.5457, 0.8263], ["C", "4e", 0.3249, 0.1822, 0.5353], ["C", "4e", 0.3492, 0.1301, 0.4304], ["C", "4e", 0.4678, 0.068, 0.0228], ["O", "4e", 0.0805, 0.6559, 0.3218], ["O", "4e", 0.1012, 0.674, 0.0197], ["O", "4e", 0.4186, 0.2395, 0.4211]], "relaxed_in": "r²SCAN+rVV10", "starting_structure": "a measured one from the Crystallography Open Database"}, "ground_state": {"method": "r²SCAN+rVV10", "program": "our DFT code", "energy_above_hull_meV_per_atom": 178, "magnetic_order": "none"}, "notes_on_the_results": {"notes": ["The limits are from vacancies of K, H, C and O; the vacancy of a whole C₁₆H₁₂O₆ group; interstitial K, H, C and O; the antisites K on H, K on C, K on O, H on K, H on C, H on O, C on K, C on H, C on O, O on K, O on H and O on C. Of the sites of H and C, only three each were calculated. Net charges are in brackets, with any spin. The elements' usual charges are no guide here, so each is taken with its electrons paired at growing charges of both signs, up to one that is too great for it, and beyond 4 only as far as its ions' full charges lead. One that involves only K keeps its usual charge, though. Unpaired electrons are tried where one of those states has a level for them. A listed state needn't be the defect's stable one anywhere in the gap, and at a high charge may include carriers that the host traps beside it. A defect that rebuilds its bonds in a way that wasn't calculated may cost less, which would make a limit too hopeful. No group was calculated as an interstitial. The supercell has 216 atoms, and its images lie 11.2 Å apart. There, at one mean-value k-point, away from Γ, VASP relaxed 360 defect structures with PBEsol, and then, with r²SCAN+rVV10, each defect's best at each charge that it held. A relaxation stops, often at its first step in the second functional, once it is predicted to gain under 4 meV more in the first or 8 meV in the second, and that gain is counted. One that runs out of steps may have up to 50 meV left. The size correction (after Kumagai and Oba) uses a static permittivity of 3.1 to 4.4 by axis.", "Aligned by the mean electrostatic potential, HSE06's valence-band top lies 0.40 eV below r²SCAN+rVV10's, and its conduction-band bottom 0.39 eV above r²SCAN+rVV10's, whose gap is 3.91 eV with the supercell's settings. The chemical potentials are bounded by the crystal's competing phases, calculated in our DFT code with r²SCAN+rVV10 at 0 K, and by H₂ and O₂ at 1000 K and 1 bar, with free energies from CODATA and the NIST-JANAF tables. Any lower form of its own formula is ignored. These energies put the crystal 178 meV per atom above its competing phases of other formulas, so it is taken as level with them, which narrows the chemical potentials' range or fixes them. No growth is in equilibrium with so unstable a crystal. Its own atoms' chemical potentials are on average 0.18 eV higher than those that are used, and one element's may be many times that, which could shift a limit either way. By that average the C₁₆H₁₂O₆ vacancy, which sets the p-type limit, would cost 6.1 eV more. So that limit doesn't count as a value, by any hybrid's band edges.", "p-type limit, only for information: 3.64 eV, counted from the valence-band top into the gap. With the Fermi level there, the C₁₆H₁₂O₆ vacancy (2+) costs nothing. This is with chemical potentials, counted from the elements at 0 K, of −2.14 eV for K, −0.32 eV for H, 0.00 eV for C and −2.56 eV for O, in equilibrium with elemental C, solid CH₄ from the Materials Project, solid H₂O from the Materials Project and solid K₄(CO₃)₂·3H₂O from the Materials Project. By these energies the crystal can't form from H₂ and O₂ at 1000 K and 1 bar (−0.71 eV for H and −1.10 eV for O).", "In that growth, with the Fermi level at the valence-band top, the formation energies, in the order in which the donors would pin it, are −7.27 eV for the C₁₆H₁₂O₆ vacancy (2+), −1.37 eV for interstitial H (+), −1.23 eV for K on O (+), −1.02 eV for H on O (+), −0.69 eV for interstitial K (+), −0.17 eV for the O vacancy (2+), 0.20 eV for the H vacancy (+), 0.74 eV for K on H (2+), 1.68 eV for C on H (3+), 1.23 eV for C on H (2+, spin 1/2), 0.67 eV for K on H (+, spin 1/2), 1.74 eV for interstitial C (2+), 1.13 eV for H on C (+), 2.90 eV for C on O (2+), 1.51 eV for the O vacancy (+, spin 1/2), 3.17 eV for K on C (2+, spin 1/2), 1.66 eV for C on O (+, spin 1/2), 1.86 eV for O on H (+), 2.02 eV for C on H (+), 2.32 eV for interstitial C (+, spin 1/2), 3.01 eV for K on C (+), 4.11 eV for C on K (+), 6.68 eV for O on K (+, spin 1) and 7.66 eV for O on C (+, spin 1/2). Where a defect costs more at a greater charge, by these energies it never takes that charge with the Fermi level in the gap. For a lower form of K on C (+), K on O (3+), a lower form of H on C (+), a lower form of C on H (+) and a lower form of C on O (2+) there is only a rough estimate from PBEsol, by which each would pin the Fermi level later. Around the C₁₆H₁₂O₆ vacancy (2+), its 3 nearest C (at first 2.50 to 3.00 Å away) move about 0.15 Å inwards, and its 2 nearest H (at first 2.52 to 2.94 Å away) move about 0.05 Å inwards, counted from where the group's middle was.", "n-type limit: not settled, since the atoms didn't settle around one form of H on O (−), which might pin first. The structures that did settle put it at 1.16 eV or more, counted from the conduction-band bottom into the gap. With the Fermi level at that value, H on C (−) costs nothing. This is in the same growth.", "In that growth, with the Fermi level at the conduction-band bottom, the formation energies, in the order in which the acceptors would pin it, are −1.16 eV for H on C (−), −0.66 eV for the K vacancy (−), −0.50 eV for O on H (−), −0.49 eV for the C vacancy (2−), −0.02 eV for H on O (−), 0.69 eV for interstitial H (−), 0.70 eV for the H vacancy (−), 0.74 eV for C on O (−, spin 1/2), 1.55 eV for O on C (2−), 2.41 eV for C on H (3−), 0.81 eV for the C vacancy (−, spin 1/2), 0.89 eV for K on C (−), 1.81 eV for H on K (2−), 1.81 eV for C on O (2−), 1.87 eV for interstitial O (2−), 3.01 eV for O on K (3−), 2.40 eV for C on H (2−, spin 1/2), 1.48 eV for O on C (−, spin 1/2), 1.82 eV for H on K (−, spin 1/2), 2.21 eV for interstitial O (−, spin 1/2), 2.22 eV for K on O (−), 2.62 eV for interstitial C (−, spin 1/2), 2.85 eV for C on H (−), 3.41 eV for O on K (−) and 5.13 eV for C on K (−). Where a defect costs more at a greater charge, by these energies it never takes that charge with the Fermi level in the gap. For the O vacancy (2−), interstitial C (2−), K on C (3−), a lower form of C on K (−), a lower form of C on H (−), a lower form of O on C (2−) and O on C (4−) there is only a rough estimate from PBEsol, by which each would pin the Fermi level later. H on C (−) has 1 C at 1.09 Å, where C had 2 H at 1.10 Å (of which 2 H are now 2.34 to 2.71 Å away), and lies 0.8 Å off the site, and 2 H atoms have moved 1.6 Å off their sites.", "HSE06 often falls short in a gap this wide. DD-RSH-CAM, a hybrid whose exact exchange follows the crystal's screening in r²SCAN, puts the band edges 6.6 eV apart, by our DFT code and without spin–orbit coupling. In oxides that is often 0.5 eV or more too wide. With its edges in place of HSE06's, the same defects would give a p-type limit of 4.65 eV. In our tests on four oxides and nitrides, published n-type limits lay within about 0.2 eV of DD-RSH-CAM's, and three p-type ones between the two hybrids'.", "The H vacancy (3+), the H vacancy (2+), the C vacancy (2+), the C vacancy (+), the O vacancy (4+), the O vacancy (3+), the C₁₆H₁₂O₆ vacancy (4+), the C₁₆H₁₂O₆ vacancy (3+), interstitial H (3+), interstitial H (2+), interstitial C (4+), interstitial C (3+), interstitial O (2+), interstitial O (+), K on H (4+), K on H (3+), K on C (3+), H on K (2+), H on K (+), H on C (3+), H on C (2+), H on O (3+), H on O (2+), C on K (3+), C on K (2+), C on O (4+), C on O (3+), O on K (3+), O on K (2+), O on H (3+), O on H (2+), O on C (2+), O on C (4+) and O on C (3+) are left out, since each doesn't hold that charge here, and takes electrons from the valence band or from distant atoms. The C₁₆H₁₂O₆ vacancy (+), the H vacancy (3−), the H vacancy (2−), the C vacancy (4−), the C vacancy (3−), the O vacancy (4−), the O vacancy (3−), the C₁₆H₁₂O₆ vacancy (2−), the C₁₆H₁₂O₆ vacancy (−), interstitial H (3−), interstitial H (2−), interstitial C (4−), interstitial C (3−), interstitial O (4−), interstitial O (3−), K on H (2−), K on H (−), K on O (3−), K on O (2−), H on K (4−), H on K (3−), H on C (3−), H on C (2−), H on O (3−), H on O (2−), C on K (3−), C on K (2−), C on O (4−), C on O (3−), O on K (2−), O on H (3−), O on H (2−), O on C (6−) and O on C (5−) are left out, since each doesn't hold that charge here, and gives electrons to the conduction band or to distant atoms. Whether a defect holds a charge was tested only in PBEsol or r²SCAN, so a state that is left out might be held with the Fermi level between r²SCAN's band edge and HSE06's. One of the runs for each of interstitial O (2+), K on O (3+), O on K (+, spin 1), O on K (3+), O on C (2+), O on C (4+), interstitial C (2−), H on C (3−), O on K (3−) and O on C (2−) gave no usable energy, so a cheaper form may have been missed. A hole or an electron in a wide orbital that is made of a band's own states is taken to move with that band's edge from r²SCAN to HSE06. The formation energies above include that change, which is 0.80 eV for C on O (2+), 0.40 eV for O on K (+, spin 1) and 0.78 eV for C on O (2−)."]}, "run_times": {"this_property": ["Our DFT code, r²SCAN single point, 2 runs (72 atoms): 9 s (18 k-points) and 20 s (60 k-points) on 16 vCPUs (AMD EPYC).", "Our DFT code, r²SCAN single point with band energies, 3 runs (72 atoms): from 15 s (18 k-points, bands at 11 k-points) to 22 s (18 k-points, bands at 37 k-points) on 16 vCPUs (AMD EPYC), summing to 52 s.", "Our DFT code, HSE06 single point with band energies (72 atoms, 10 k-points, bands at 1 k-point): 3.0 min on 32 vCPUs (AMD EPYC).", "Our DFT code, r²SCAN DFPT Γ-point phonons, permittivity and Born charges with their ground state (72 atoms, 18 k-points, further k-points of its own for the field's response): 4.6 min on 16 vCPUs (AMD EPYC).", "pydefect, finite-size charge corrections, 400 runs: 2 to 5 s each on 4 vCPUs, summing to 21 min.", "Our DFT code, r²SCAN DFPT permittivity and Born charges with their ground state (72 atoms, 18 k-points, further k-points of its own for the field's response): 39 s on 16 vCPUs (AMD EPYC).", "Our DFT code, RPA@r²SCAN dielectric matrix at one q-point with its ground state (72 atoms, 2 k-points, 3,148 empty bands, 100 eV screening cutoff): 5.8 min on 16 vCPUs (AMD EPYC).", "Our DFT code, DD-RSH-CAM single point (72 atoms, 10 k-points): 4.7 min on 32 vCPUs (Intel Xeon).", "Our DFT code, DD-RSH-CAM's screened stand-in single point with band energies (72 atoms, 10 k-points, bands at 1 k-point): 2.0 min on 32 vCPUs (AMD EPYC).", "Its runs, timed or not, include those on the perfect crystal, and any on an element, but not those behind its hull of competing phases."]}}